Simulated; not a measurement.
{"formula": "GaRhO4", "space_group": "P2_1/c", "property": "magnetic ground state among collinear orders", "method": {"name": "r²SCAN", "program": "dft", "known_error": "On oxides and halides that come out as metals without a U in our tests, it told rightly whether a magnet has a net moment or is an antiferromagnet in 25 of 44, and gave moments to 32 of 38 that have no magnetic order. Its competing phases and elements may have used any of our builds. Put on one zero, their energies agreed within 0.13 meV per atom in nine of ten, but about one magnetic run in fifty ended in another state."}, "notes": ["The moments are spins alone, and a site's is that within a sphere whose radius is about 0.4 of its atom's shortest bond. That holds only a third to three quarters of a 4d or 5d ion's spin.", "A label such as O1 counts that element's sites, in the structure's order.", "Without a U, r²SCAN can turn an insulating oxide or halide with moments into a metal.", "r²SCAN can give a metal moments that are too large, or that the real one lacks, and can choose the wrong order."], "caution": "Some of these results are doubtful; see the notes after them.", "values": {"magnetic_order": "antiferromagnetic", "kind_of_order_is_decided_in_this_method": true, "net_moment_μB_per_formula_unit": 0.0, "site_moments_μB": {"Rh": [0.58, -0.58], "O1": [0.17, -0.17], "O2": [0.05, -0.05]}, "list_of_orders": [{"order": "the ground state's order (spins opposed in all of the Rh–Rh pairs at 3.51 Å, none at 4.48 Å and all at 5.46 Å)", "energy_meV_per_magnetic_atom": -49}, {"order": "spins opposed in all of the Rh–Rh pairs at 3.51 Å, none at 4.48 Å and none at 5.46 Å", "energy_meV_per_magnetic_atom": -38}, {"order": "spins opposed in half of the Rh–Rh pairs at 3.51 Å, all at 4.48 Å and all at 5.46 Å", "energy_meV_per_magnetic_atom": -31}, {"order": "spins opposed in half of the Rh–Rh pairs at 3.51 Å, none at 4.48 Å and all at 5.46 Å", "energy_meV_per_magnetic_atom": -26}, {"order": "parallel spins (0.1 μB on Rh)", "energy_meV_per_magnetic_atom": 0}]}, "structure": {"cell": {"a": 5.465, "b": 4.495, "c": 5.409, "beta": 112.3}, "sites": [["Ga", "2a", 0, 0, 0], ["Rh", "2d", 0.5, 0, 0.5], ["O", "4e", 0.155, 0.1909, 0.3477], ["O", "4e", 0.3497, 0.7023, 0.6571]], "relaxed_in": "r²SCAN", "starting_structure": "a calculated one from the Alexandria database"}, "ground_state": {"method": "r²SCAN", "program": "dft", "energy_above_hull_meV_per_atom": 96}, "notes_on_the_results": {"notes": ["By their coarse meshes of k-points, the list's energies can be several meV off.", "Spins are opposed in all of the Rh–Rh pairs at 3.52 Å and in none at 4.49 Å. The spins form alternating (1 0 −2) layers, 2.7 Å apart.", "This is the lowest state found from 11 collinear starts. The list's distances and energies, per Rh, are from rougher runs with fewer k-points, on the structure relaxed from parallel spins. With the two compared states relaxed and with the full k-points, this state lies 52 meV per Rh below parallel spins. The list leaves out further states, from −22 up.", "The ground state leaves out spin–orbit coupling, which is strong on Rh, and can change or remove the moments, and with them the order and any gap."]}}